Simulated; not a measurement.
{"material": "amorphous Ni₄₄P₂₅Pt₁₆Au₁₅", "nominal_atomic_percent": {"Au": 15.0, "Ni": 44.0, "P": 25.0, "Pt": 16.0}, "how_its_cells_were_made": "The learned potential PET-MAD-S 1.6 cooled 6 melts of about 100 atoms (starting temperature 1600 to 1800 K) at 18 to 20 K/ps, with its pressure corrected to DFT's, to 45% of their starting temperature, and then to 300 K in a few ps. VASP, in r²SCAN at one k-point, without spin, then relaxed each glass's atoms and volume at 0 K. So fast a quench leaves more disorder than a real glass has, and the composition may really crystallise or unmix.", "cell": "Number 2 of 6. One cell's values scatter about the glass's.", "atoms_in_the_cell": {"Au": 15, "Ni": 44, "P": 25, "Pt": 16}, "structure": {"method": "A learned potential's quench, relaxed in r²SCAN by VASP.", "cubic_cell_side_angstrom": 11.008, "positions_angstrom": {"Au": [[2.78, 8.34, 3.73], [0.1, 8.75, 3.84], [2.55, 8.54, 9.23], [4.84, 9.95, 2.99], [5.2, 7.6, 9.52], [5.37, 10.06, 8.21], [4.32, 4.2, 1.71], [2.89, 5.53, 3.63], [2.32, 6.01, 7.83], [4.05, 7.11, 1.48], [3.79, 9.75, 0.35], [1.72, 10.29, 2.02], [0.98, 7.83, 0.98], [9.87, 9.46, 1.46], [1.0, 6.67, 5.47]], "Ni": [[7.93, 1.69, 4.33], [1.01, 0.91, 8.55], [9.78, 10.67, 8.59], [3.47, 2.11, 7.38], [8.53, 9.25, 10.29], [0.73, 10.26, 10.44], [9.83, 6.94, 10.5], [10.22, 2.99, 5.11], [10.38, 4.43, 0.3], [6.84, 4.03, 2.2], [1.26, 1.64, 6.23], [8.71, 4.35, 7.32], [1.7, 5.3, 1.16], [8.47, 6.57, 6.03], [2.97, 10.64, 7.69], [9.35, 10.56, 4.64], [7.91, 8.03, 2.69], [7.91, 5.28, 9.76], [8.88, 0.71, 0.5], [9.46, 6.37, 3.71], [2.96, 2.66, 9.67], [7.85, 7.54, 8.67], [2.26, 4.09, 6.02], [4.41, 2.81, 5.22], [6.14, 5.88, 0.47], [1.77, 10.28, 5.47], [6.32, 4.03, 6.57], [8.12, 0.28, 6.59], [2.86, 1.4, 0.82], [4.91, 5.53, 7.84], [0.1, 4.39, 7.25], [8.51, 5.84, 1.4], [9.94, 1.92, 7.35], [9.31, 9.04, 6.66], [8.03, 4.32, 4.64], [5.62, 0.71, 4.76], [2.04, 3.2, 2.43], [1.25, 4.54, 9.62], [0.38, 4.74, 3.69], [3.74, 7.02, 5.83], [0.67, 9.39, 7.56], [4.37, 9.57, 5.71], [4.91, 0.92, 10.21], [5.55, 4.74, 4.13]], "P": [[4.98, 3.32, 8.53], [6.02, 2.63, 3.73], [2.35, 6.42, 10.37], [10.11, 5.01, 9.15], [8.19, 3.76, 0.56], [7.07, 5.79, 7.62], [10.0, 5.12, 5.47], [7.2, 5.97, 3.27], [2.59, 8.66, 6.68], [8.85, 8.31, 4.66], [1.56, 2.97, 7.97], [1.6, 3.24, 0.32], [9.41, 1.1, 2.73], [6.64, 0.15, 0.42], [10.47, 1.16, 10.05], [10.66, 11.0, 6.4], [8.01, 2.49, 6.37], [4.31, 4.89, 5.87], [10.7, 5.92, 1.9], [10.53, 8.73, 9.38], [2.79, 0.41, 9.77], [3.64, 0.66, 5.76], [7.68, 7.27, 10.88], [1.39, 2.88, 4.41], [7.77, 9.66, 8.13]], "Pt": [[6.94, 9.57, 4.92], [6.12, 7.73, 6.69], [3.12, 1.17, 3.53], [0.24, 1.58, 1.19], [10.46, 6.98, 7.87], [0.4, 0.83, 3.89], [4.07, 5.02, 10.16], [9.37, 3.39, 2.58], [6.16, 3.26, 10.54], [5.51, 7.37, 3.95], [6.32, 8.87, 0.84], [7.56, 10.77, 2.55], [5.32, 1.56, 1.78], [8.99, 2.87, 9.6], [5.98, 1.56, 7.24], [7.42, 0.65, 9.34]]}}, "density": {"method": "The volume that VASP's r²SCAN gave after the learned potential's quench.", "known_error": "Against 31 measured amorphous metals it was 3% high on average, and its root-mean-square error in a change was 9%.", "g_per_cm3": 11.7}, "resistivity": {"method": "Calculated by the Kubo–Greenwood formula, in r²SCAN without spin, by our plane-wave PAW DFT code, at 500 eV on a shifted 3×3×3 mesh. The formula's delta function is broadened to a half-width of 0.1 eV at 1/e of its height. The conductivity is averaged over the axes. The structure is VASP's relaxed one, with no thermal motion, so the temperature enters only by the Fermi function. Spin–orbit coupling, localisation beyond the cell, and a real sample's impurities, voids and surfaces are left out.", "known_error": "It narrowly missed our bar on 93 measured amorphous metals with under 40% of Mn, Fe and Co. It was about 10% low on average, and the root-mean-square error of the logarithm was 26% (32% among films), against 53% for one constant. By a split made afterwards, the 71 that are based on transition metals give 21% against 28%, with 83% of clearly different pairs in the right order, where our bar is 85%. All ten that measure over 300 µΩ cm came out at 0.4 to 0.7 of that. Only one of the 93 held nitrogen, and none was a boride or phosphide of an early transition metal.", "cautions": ["Some of these results are doubtful; see the notes after them."], "at_300_k_microohm_cm": 183.0, "at_other_broadenings_microohm_cm": {"0.05 eV": 224.0, "0.2 eV": 158.0, "0.4 eV": 156.0}, "notes_on_the_results": {"cautions": ["Halving or doubling the broadening changes it by over a fifth, so it isn't converged.", "Among the checked alloys that were calculated at 100 to 200 µΩ cm, one constant did as well as this method (22%), so a small difference from another such alloy may not be real."]}}, "density_of_states": {"method": "Our sums over the same levels, in r²SCAN without spin, by our plane-wave PAW DFT code, each broadened by exp(−x²/s²) with s = 0.15 eV, and counting both spins.", "known_error": "It wasn't checked against measurements. A measured Sommerfeld coefficient is larger than the bare one, by the electrons' coupling to vibrations and spins.", "at_the_fermi_level_per_ev_and_atom": 0.44}, "run_times": ["r²SCAN ground state and Kubo–Greenwood sums in our DFT code (100 atoms): 208 s on 16 vCPUs (AMD EPYC)."]}